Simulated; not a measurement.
{"formula": "Ca2Pt3Ga4Sn", "space_group": "P-4m2", "property": "plasma frequency and Fermi velocity", "method": {"name": "r²SCAN", "program": "The DFT code and BoltzTraP2 26.3.1", "known_error": "In our tests on 28 metals, its plasma frequencies missed the measured ones by 13% in the median and were mostly too high, most of all in the magnets Fe and FeSn, at 1.7 and 2.6 times the measured."}, "notes": ["BoltzTraP2 interpolated the bands from 654 irreducible k-points. The sums over the Fermi surface are at 300 K, without spin–orbit coupling. The plasma frequency is Drude's, unscreened. All electrons are taken to have one mean free path λ, which isn't calculated. Correlations that make electrons heavier are left out."], "values": {"plasma_frequency_eV": 5.2, "rms_fermi_velocity_1e5_m_per_s": 7.04, "resistivity_times_mean_free_path_1e-16_ohm_m2": 13.0, "lowest_plasma_frequency_eV": 3.21, "highest_plasma_frequency_eV": 5.95, "resistivity_times_mean_free_path_along_best_axis_1e-16_ohm_m2": 9.81, "resistivity_times_mean_free_path_along_worst_axis_1e-16_ohm_m2": 36.6}, "structure": {"cell": {"a": 4.221, "c": 11.014}, "sites": [["Ca", "2g", 0, 0.5, 0.2596], ["Pt", "1a", 0, 0, 0], ["Pt", "2g", 0, 0.5, 0.6264], ["Ga", "1c", 0.5, 0.5, 0.5], ["Ga", "1d", 0, 0, 0.5], ["Ga", "2g", 0, 0.5, 0.8492], ["Sn", "1b", 0.5, 0.5, 0]], "relaxed_in": "r²SCAN", "starting_structure": "a calculated one from the Alexandria database"}, "ground_state": {"method": "r²SCAN", "program": "dft", "energy_above_hull_meV_per_atom": 56, "magnetic_order": "none"}, "notes_on_the_results": {"notes": ["The plasma frequency is 5.95 eV in the ab plane and 3.21 along c, with a root mean square of 5.20. On their own k-mesh, these sums have 0.41 states per eV and atom at the Fermi level.", "The resistivity times λ is 9.81 × 10⁻¹⁶ Ω m² in the ab plane and 36.6 along c, with a harmonic mean of 13.0."]}, "run_times": {"this_property": ["r²SCAN single point with band energies (10 atoms, 256 k-points, bands at 50 k-points): 28 s on 4 vCPUs (AMD EPYC).", "r²SCAN single point with band energies, 6 runs (10 atoms, 256 k-points): from 13 s (bands at 105 k-points) to 32 s (bands at 654 k-points) on 16 vCPUs (AMD EPYC), summing to 2.5 min.", "BoltzTraP2, band interpolation and Boltzmann transport, 4 runs (10 atoms, 7 bands): from 5 s (50 irreducible k-points) to 9 s (654 irreducible k-points) on 4 vCPUs (AMD EPYC), summing to 26 s.", "Together these used 44 vCPU-minutes."]}}